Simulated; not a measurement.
{"formula": "Ca3Rh2", "space_group": "R-3", "property": "electric field gradients and quadrupole couplings", "method": {"name": "r²SCAN", "program": "dft", "known_error": "In our tests on 74 crystals, 83 quadrupole couplings of various elements lay typically 10% from the measured ones, and within 25% four times in five, though small ones can be far off."}, "notes": ["The gradients are for atoms at rest. Vzz is the tensor's principal value of largest size. A coupling is the size of eQVzz/h, for the isotope's tabulated quadrupole moment Q (Stone, IAEA, INDC(NDS)-0833, 2021). A site's number counts its element's sites in the structure's order."], "caution": "Some of these results are doubtful; see the notes after them.", "values": {"sites": {"Ca1": {"Vzz_1e21_V_per_m2": 1.53, "asymmetry": 0.0, "Vzz_axis": "along c (towards a neighbouring Ca)", "isotope": "43Ca", "quadrupole_coupling_size_MHz": 1.5, "highest_NQR_line_MHz": 0.322}, "Ca2": {"Vzz_1e21_V_per_m2": 2.33, "asymmetry": 0.0, "Vzz_axis": "along c", "isotope": "43Ca", "quadrupole_coupling_size_MHz": 2.3, "highest_NQR_line_MHz": 0.493}, "Ca3": {"Vzz_1e21_V_per_m2": 1.65, "asymmetry": 0.59, "Vzz_axis": "at 82° to its shortest bond (to Rh)", "isotope": "43Ca", "quadrupole_coupling_size_MHz": 1.63, "highest_NQR_line_MHz": 0.336}, "Rh": {"Vzz_1e21_V_per_m2": -1.83, "asymmetry": 0.95}}}, "structure": {"cell": {"a": 8.758, "c": 16.361}, "sites": [["Ca", "3a", 0, 0, 0], ["Ca", "6c", 0, 0, 0.204], ["Ca", "18f", 0.0112, 0.2646, 0.5923], ["Rh", "18f", 0.0196, 0.6056, 0.5663]], "relaxed_in": "r²SCAN", "starting_structure": "a calculated one from the Open Quantum Materials Database"}, "ground_state": {"method": "r²SCAN", "program": "dft", "energy_above_hull_meV_per_atom": 63, "magnetic_order": "none"}, "notes_on_the_results": {"notes": ["At Rh, a coarser mesh of k-points may change the gradient by up to a quarter, or by 0.04 × 10²¹ V/m² where it is small.", "Where the asymmetry is near 1, Vzz's sign and axis say little."]}, "run_times": {"this_property": ["r²SCAN single point with electric field gradients, 2 runs (15 atoms): 11 s (324 k-points) and 26 s (640 k-points) on 16 vCPUs (AMD EPYC)."]}}